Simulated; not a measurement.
{"formula": "Ti2FeIr2CuIn2", "space_group": "P-4m2", "property": "relaxed structure and formation energy", "method": {"name": "r²SCAN", "program": "dft", "known_error": "On magnetic metals in our tests, it missed measured formation enthalpies by 0.08 eV per atom and volumes by 2% on average. Its competing phases and elements may have used any of our builds. Put on one zero, their energies agreed within 0.13 meV per atom in nine of ten, but about one magnetic run in fifty ended in another state."}, "notes": ["A learned potential took the relaxation's first steps, and DFT finished it. No distortion of lower symmetry was looked for, except any that an order of spins or orbitals brings, so the crystal may be unstable against one.", "The values with spin–orbit coupling rest on a further run, with no atom moved and the spins started along c. All the others leave it out.", "The hull is built from a list of measured and predicted phases of these elements, in the same method. Most of those were relaxed by a learned potential and then loosely by DFT, which in a few left the potential's cell as it was.", "In our tests the cohesive energies of 22 transition metals missed by 0.4 eV per atom on average, and a compound carries its elements' errors in proportion.", "The states at the Fermi level are averaged over about 0.1 eV.", "A label such as Ir1 counts that element's sites, in the structure's order.", "Our list of phases has no other structure of this formula, so none was compared.", "r²SCAN puts the magnetic metals Cr, Fe and Co too low in energy beside many of their compounds, so one that has been made can seem unstable, most of all where that element is among its competing phases. In our tests, the formation energies of CoSb, Co₂P, Zr₂Co, HfCo₂, FeGe, FeSi and Cr₃Si lay about 0.1 to 0.2 eV per atom above measured ones, but those of Pt's alloys with Cr or Fe (CrPt₃, FePt, FePt₃ and Fe₃Pt) lay about as far below.", "r²SCAN can give a metal moments that are too large, or that the real one lacks, and can choose the wrong order."], "structure": {"cell": {"a": 4.418, "c": 6.306}, "sites": [["Ti", "2g", 0, 0.5, 0.2423], ["Fe", "1a", 0, 0, 0], ["Ir", "1b", 0.5, 0.5, 0], ["Ir", "1d", 0, 0, 0.5], ["Cu", "1c", 0.5, 0.5, 0.5], ["In", "2g", 0, 0.5, 0.7475]], "relaxed_in": "r²SCAN", "before_relaxation": {"source": "a calculated one from the Open Quantum Materials Database", "space_group": "P-4m2", "cell": {"a": 4.415, "c": 6.313}, "sites": [["Ti", "2g", 0, 0.5, 0.2401], ["Fe", "1a", 0, 0, 0], ["Ir", "1b", 0.5, 0.5, 0], ["Ir", "1d", 0, 0, 0.5], ["Cu", "1c", 0.5, 0.5, 0.5], ["In", "2g", 0, 0.5, 0.7464]]}}, "values": {"formation_energy_eV_per_atom": -0.413, "energy_above_hull_meV_per_atom": 94, "cohesive_energy_eV_per_atom": 5.03, "band_gap_eV": 0.0, "states_at_fermi_level_per_eV_per_atom": 0.54, "unenhanced_sommerfeld_coefficient_mJ_per_K2_per_mol_of_atoms": 1.27, "density_g_per_cm3": 11.19, "volume_Å3_per_atom": 15.39, "magnetic_order": "antiferromagnetic", "kind_of_order_is_decided_in_this_method": true, "net_moment_μB_per_formula_unit": 0.0, "formation_energy_with_spin_orbit_eV_per_atom": -0.407, "band_gap_with_spin_orbit_eV": 0.0, "states_at_fermi_level_with_spin_orbit_per_eV_per_atom": 0.55, "dimensions_of_bonding": 3, "is_polar": false, "nearest_neighbours_Å": {"Ti–Fe": 2.69, "Ti–Ir": 2.69, "Cu–In": 2.7, "Ir–In": 2.7}, "neighbours": {"Ti": "2 Fe at 2.69 Å, 4 Ir (2 at 2.69 and 2 at 2.74 Å), 2 Cu at 2.74 Å and 6 In (5 at 3.12 and 1 at 3.19 Å)", "Fe": "4 Ti at 2.69 Å, 4 In at 2.72 Å and 6 Ir (4 at 3.12 and 2 at 3.15 Å)", "Ir1": "4 Ti at 2.69 Å, 4 In at 2.72 Å, 4 Fe at 3.12 Å and 2 Cu at 3.15 Å", "Ir2": "4 In at 2.70 Å, 4 Ti at 2.74 Å, 4 Cu at 3.12 Å and 2 Fe at 3.15 Å", "Cu": "4 In at 2.70 Å, 4 Ti at 2.74 Å and 6 Ir (4 at 3.12 and 2 at 3.15 Å)", "In": "4 Ir (2 at 2.70 and 2 at 2.72 Å), 2 Cu at 2.70 Å, 2 Fe at 2.72 Å and 6 Ti (5 at 3.12 and 1 at 3.19 Å)"}, "lowest_mixture_of_other_formulas": [{"formula": "TiIr", "space_group": "Cmmm", "share_of_atoms": 0.5, "formation_energy_eV_per_atom": -0.957, "structure_is_from": "OQMD"}, {"formula": "CuIn2", "space_group": "Fm-3m", "share_of_atoms": 0.375, "formation_energy_eV_per_atom": -0.078, "structure_is_by_analogy": true}, {"formula": "Fe", "share_of_atoms": 0.125}], "energy_above_that_mixture_meV_per_atom": 94}, "notes_on_the_results": {"notes": ["The formation energy is relative to ω-Ti (lower in r²SCAN than its usual form), ferromagnetic bcc Fe, fcc Ir, fcc Cu and tetragonal In."]}, "run_times": {"relaxation_and_ground_state": ["The learned potential PET-OMat, first guess at the structure, which DFT may not use (8 atoms): 10 s on 4 vCPUs (AMD EPYC).", "r²SCAN single point, 3 runs (8 atoms, spin-polarised): from 29 s (72 k-points) to 85 s (384 k-points, light settings) on 4 vCPUs (Intel Xeon), summing to 3.0 min.", "r²SCAN relaxation, 2 runs (spin-polarised, 5 steps): 17 s (8 atoms, 294 k-points) and 29 s (16 atoms, 150 k-points) on 16 vCPUs (AMD EPYC).", "r²SCAN single point, 10 runs: from 12 s (8 atoms, 384 k-points, light settings) to 79 s (16 atoms, 192 k-points, spin-polarised, light settings) on 4 vCPUs (Intel Xeon), summing to 7.6 min.", "r²SCAN single point, 5 runs (16 atoms, spin-polarised): from 16 s (200 k-points, light settings) to 50 s (360 k-points) on 16 vCPUs, summing to 2.2 min.", "r²SCAN single point with band energies (16 atoms, 360 k-points, bands at 100 k-points, spin-polarised): 84 s on 16 vCPUs (Intel Xeon).", "r²SCAN single point with density of states (16 atoms, 5×5×5 k-mesh, 10×10×10 k-mesh for the density of states, spin-polarised): 60 s on 16 vCPUs (Intel Xeon).", "r²SCAN+SOC single point with density of states (16 atoms, 5×5×5 k-mesh, 10×10×10 k-mesh for the density of states): 74 s on 16 vCPUs (AMD EPYC).", "Together these used 2.5 vCPU-hours."]}}